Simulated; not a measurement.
{"formula": "La6IrPd5", "space_group": "Immm", "property": "optical response and colour of a metal", "method": {"name": "r²SCAN", "program": "dft", "known_error": "In our tests on 21 metals, its reflectance near 633 nm missed the measured one by 4 percentage points in the median, but by 19 to 28 in copper, TiN and AuAl₂, and in an earlier test by 38 in VN."}, "notes": ["The spectrum is that of independent particles, without local fields or spin–orbit coupling. The free electrons' damping isn't calculated, but taken as 0.1 eV. The transitions between bands are smeared by 0.1 eV, and their lifetimes, which would smooth peaks and dips, are left out.", "A reflectance is a flat surface's at normal incidence, and the colour is that of its mirror reflection in daylight. They and ε are means over polarisations. The film is free-standing and has that mean ε, and the sunlight is AM1.5G. The sphere is far smaller than the wavelength, and a value for a range is a mean over photon energy.", "r²SCAN misplaces the f levels of La, so the transitions from or to them are unreliable.", "The lowest plasmon is taken as the first energy at which ε₁ rises through zero with an ε₂ under 2, or under 5 if that zero is sharp. The strongest peak of energy loss can lie far higher. Over 8 eV ε₁ often grazes zero, so the plasmon can be many eV wide, and another zero could have counted. Its energy hasn't been tested against measurement."], "structure": {"cell": {"a": 5.139, "b": 7.312, "c": 15.56}, "sites": [["La", "4g", 0, 0.2388, 0], ["La", "8l", 0, 0.2557, 0.3388], ["Ir", "2b", 0, 0.5, 0.5], ["Pd", "2c", 0.5, 0.5, 0], ["Pd", "4i", 0, 0, 0.181], ["Pd", "4j", 0.5, 0, 0.3315]], "relaxed_in": "r²SCAN", "starting_structure": "a calculated one from the Alexandria database"}, "values": {"unscreened_plasma_energy_of_free_electrons_eV": 4.48, "least_unscreened_plasma_energy_over_polarisations_eV": 4.15, "polarisation_of_plasmon_and_onset": "along b", "lowest_plasmon_eV": 10.85, "interband_onset_eV": null, "reflectance_percent": {"450 nm": 49, "550 nm": 52, "633 nm": 48, "650 nm": 48}, "permittivity_at_633_nm": {"ε1": 4.0, "ε2": 18}, "interband_ε2": {"0.5 eV": 33, "0.75 eV": 12, "1 eV": 7.4, "1.25 eV": 12, "1.5 eV": 17, "2 eV": 18, "3 eV": 10, "5 eV": 11}, "colour_CIELAB": {"L*": 77, "a*": -5, "b*": 2, "C*": 5}, "sunlight_absorbed_by_an_opaque_piece_percent": 46, "daylight_through_a_10_nm_film_percent": 24, "width_of_hyperbolic_range_eV": 0.0, "absorption_of_a_small_sphere_in_water_um2_per_um3": {"400 to 700 nm": 17, "700 to 1350 nm": 8.3}, "mean_interband_ε2_from_800_to_2500_nm": 13}, "ground_state": {"method": "r²SCAN", "program": "dft", "energy_above_hull_meV_per_atom": 73, "magnetic_order": "none"}, "notes_on_the_results": {"notes": ["The free electrons' plasma energy is 4.48 eV (4.5 along a, 4.7 along b and 4.2 along c). The plasmon is given for light polarised along b, where the crystal conducts best. That polarisation's ε₁ first rises through zero at 1.20 eV, but with an ε₂ of 10 that is too damped to count as a plasmon. The lowest zero that is sharp, or has little loss, is the plasmon at 10.85 eV.", "Up to 8 eV, the mean ε₂ of the transitions between bands has a local peak of 19 at 2.2 eV. For light polarised along b, the ε₂ of the transitions between bands is already over 1 at 0.3 eV, the lowest energy that is looked at, so no onset is given. A clear window, in which it stays under 1 just above the plasmon, is looked for only where the plasmon lies under 5 eV.", "At 633 nm, depending on the polarisation, it reflects 47% along a, 49% along b and 49% along c, a contrast of 2 points.", "Between 0.5 and 5 eV, a small sphere of it in water absorbs with its most prominent peak at 1.11 eV, where its cross-section for each volume is 12 μm² per μm³ and ε is −2.3 + 8.7i for the polarisation that absorbs most. By 5 eV that cross-section has risen further, to 49. The sphere's plasmon needs ε₁ near −3.5 and a small ε₂.", "From 2.99 eV to 3.15 eV, ε₁ is negative for one polarisation and positive for another, and that is the widest of several such stretches. But to count as hyperbolic it has to be larger in size than ε₂ in both, and no such range is 0.05 eV wide. Within that stretch it comes nearest at 3.08 eV, where ε is 0.31 + 11i along a, −0.32 + 10i along b and −0.02 + 9.9i along c."]}, "run_times": {"this_property": ["r²SCAN single point with independent-particle optics (12 atoms, 192 k-points, 96-point k-mesh for the optics, 273 bands, k·p interpolation between the k-points): 7.0 min on 4 vCPUs (Intel Xeon)."]}}